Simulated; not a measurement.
{"formula": "Na3PS4", "space_group": "I-43m", "property": "phonon spectrum", "method": {"name": "harmonic phonons by finite displacements in r²SCAN", "program": "Our DFT code for the forces and phonopy 4.13 for the interpolation, with our own scripts for the force constants and sums", "known_error": "In our tests of r²SCAN, 11 of 136 crystals with a measured structure had an imaginary mode, and in 7 crystals whose lowest mode was at 20i to 73i cm⁻¹, VASP's lay within 9 cm⁻¹ of it."}, "notes": ["The force constants are from frozen waves at 8 distinct wavevectors, on a superlattice that is at least 24 Å across.", "The LO–TO splitting is from Born charges and ε∞ found by perturbation theory in our DFT code with r²SCAN.", "The optical frequencies at Γ are without the shift of the longitudinal modes.", "The zone's boundary is listed only where a wave doubles the cell.", "The dispersion's lines are in the reciprocal axes of the conventional cell, and run from Γ up to the wave that doubles the primitive cell. A point with * is interpolated, which is least sure for the lowest branches, and can make a real mode imaginary. At ζ = 0 the longitudinal modes have their shift for that direction.", "A negative frequency is an imaginary one.", "The remaining notes are on the crystal's structure and ground state.", "The gap in r²SCAN is typically 20 to 30% too narrow, by our tests."], "caution": "Some of these results are doubtful; see the notes after them.", "values": {"has_imaginary_modes": true, "most_imaginary_frequency_cm-1": -54, "most_imaginary_at": "H", "highest_frequency_cm-1": 558, "optical_frequencies_at_gamma_cm-1": [73, 73, 73, 119, 119, 119, 170, 170, 170, 192, 192, 192, 222, 222, 281, 281, 281, 406, 523, 523, 523], "highest_longitudinal_frequency_at_gamma_cm-1": 557, "frequencies_at_zone_boundary_cm-1": {"H": [-54, -54, -54, 84, 84, 84, 158, 158, 158, 160, 160, 160, 199, 199, 199, 221, 221, 279, 279, 279, 405, 557, 557, 557], "N": [-10, 70, 71, 76, 77, 98, 129, 134, 145, 145, 162, 165, 171, 183, 196, 238, 243, 273, 280, 285, 406, 532, 542, 552]}, "dispersion_cm-1": {"(ζ, 0, 0)": {"ζ = 0": [0, 0, 0, 73, 73, 100, 119, 119, 119, 170, 170, 170, 192, 192, 211, 222, 222, 281, 281, 295, 406, 523, 523, 557], "ζ = 1/4*": [12, 12, 55, 72, 72, 110, 112, 122, 122, 167, 170, 170, 186, 193, 193, 222, 241, 281, 281, 290, 406, 527, 527, 556], "ζ = 1/2": [-28, -28, 75, 75, 79, 89, 133, 133, 140, 163, 166, 170, 170, 196, 196, 222, 243, 280, 280, 283, 406, 538, 538, 558], "ζ = 3/4*": [-47, -47, -11, 80, 80, 90, 147, 147, 157, 159, 167, 167, 181, 198, 198, 221, 232, 279, 279, 280, 405, 551, 551, 558], "ζ = 1": [-54, -54, -54, 84, 84, 84, 158, 158, 158, 160, 160, 160, 199, 199, 199, 221, 221, 279, 279, 279, 405, 557, 557, 557]}, "(ζ, ζ, 0)": {"ζ = 0": [0, 0, 0, 73, 73, 100, 119, 119, 119, 170, 170, 170, 192, 192, 211, 222, 222, 281, 281, 295, 406, 523, 523, 557], "ζ = 1/8*": [17, 24, 33, 73, 74, 104, 116, 119, 121, 169, 169, 170, 183, 193, 205, 228, 228, 281, 282, 292, 406, 524, 525, 557], "ζ = 1/4": [28, 46, 52, 74, 75, 109, 115, 123, 125, 166, 167, 168, 172, 194, 197, 233, 237, 280, 282, 286, 406, 527, 531, 556], "ζ = 3/8*": [20, 64, 64, 75, 76, 102, 125, 131, 136, 151, 164, 166, 171, 188, 195, 237, 242, 277, 280, 284, 406, 531, 537, 554], "ζ = 1/2": [-10, 70, 71, 76, 77, 98, 129, 134, 145, 145, 162, 165, 171, 183, 196, 238, 243, 273, 280, 285, 406, 532, 542, 552]}, "(ζ, ζ, ζ)": {"ζ = 0": [0, 0, 0, 73, 73, 100, 119, 119, 119, 170, 170, 170, 192, 192, 211, 222, 222, 281, 281, 295, 406, 523, 523, 557], "ζ = 1/4*": [47, 47, 71, 72, 72, 106, 120, 125, 125, 165, 165, 169, 170, 170, 210, 236, 236, 282, 282, 282, 406, 531, 531, 554], "ζ = 1/2": [70, 70, 70, 86, 86, 86, 135, 135, 135, 145, 145, 165, 165, 165, 209, 243, 243, 279, 279, 279, 406, 542, 542, 542], "ζ = 3/4*": [-28, 38, 38, 82, 89, 89, 137, 137, 150, 160, 168, 168, 175, 175, 202, 235, 235, 277, 277, 284, 405, 543, 550, 550], "ζ = 1": [-54, -54, -54, 84, 84, 84, 158, 158, 158, 160, 160, 160, 199, 199, 199, 221, 221, 279, 279, 279, 405, 557, 557, 557]}}, "density_of_states": {"bin_width_cm-1": 40, "percent_of_modes": [4, 10, 9, 15, 20, 8, 9, 7, 0, 0, 4, 0, 0, 12], "percent_imaginary": 2.6}, "mean_frequency_cm-1": null, "zero_point_energy_meV_per_atom": null, "vibrational_entropy_J_per_K_mol_atoms": null, "isochoric_heat_capacity_J_per_K_mol_atoms": null}, "measured": ["Measured on Na3PS4 (P-421c): highest zone-centre phonon 570 cm⁻¹ (powder, 100 K, Raman)."], "structure": {"cell": {"a": 6.977}, "sites": [["Na", "6b", 0, 0.5, 0.5], ["P", "2a", 0, 0, 0], ["S", "8c", 0.1705, 0.1705, 0.1705]], "relaxed_in": "r²SCAN", "starting_structure": "a calculated one from the Open Quantum Materials Database"}, "ground_state": {"method": "r²SCAN", "program": "our DFT code", "energy_above_hull_meV_per_atom": 6, "magnetic_order": "none"}, "notes_on_the_results": {"notes": ["There are imaginary modes at 4 of the 8 wavevectors that were calculated. The lowest calculated mode is 54i cm⁻¹ at H. It has 73% of its kinetic energy on Na and 27% on S. Na moves furthest. So the crystal would distort at 0 K, unless zero-point motion prevents it. Heat can make such a structure stable, which harmonic phonons can't show.", "The sums over the modes don't count as values, since they need every mode to be real. With every imaginary mode, which is 2.6% of all, taken as a real one of the same size, the sums over the zone give a mean frequency of 216 cm⁻¹, a zero-point energy of 40.2 meV per atom, and at 298 K an entropy of 32.1 and a heat capacity of 22.2 J/(K·mol of atoms). The lowest gap in the spectrum runs from 211 to 221 cm⁻¹.", "The remaining notes are on the crystal's structure and ground state.", "The crystal lies 6 meV per atom above another structure of this formula, a measured one (COD 7229732) in space group P-42_1c."]}, "run_times": {"this_property": ["Our DFT code, r²SCAN single point, 5 runs (8 atoms, 128 k-points): 5 to 9 s each on 4 vCPUs (AMD EPYC), summing to 41 s.", "Our DFT code, r²SCAN single point, 45 runs: from 5 s (16 atoms, 64 k-points) to 30 s (32 atoms, 32 k-points) on 16 vCPUs, summing to 10 min.", "Our DFT code, r²SCAN DFPT permittivity and Born charges with their ground state (8 atoms, 5×5×5 k-mesh, further k-points of its own for the field's response): 8 s on 4 vCPUs (AMD EPYC).", "phonopy, phonon spectrum and thermal properties from given force constants (8 atoms): 2 s on 4 vCPUs (Intel Xeon).", "phonopy, phonon density of states from given force constants (8 atoms): 2 s on 4 vCPUs (Intel Xeon).", "phonopy, phonon dispersion from given force constants (8 atoms): 2 s on 4 vCPUs (Intel Xeon).", "Together these used 2.8 vCPU-hours."]}}